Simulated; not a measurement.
{"formula": "BiMgVO5", "space_group": "P2_1/c", "property": "point defect", "of": {"defect": "Sn on Bi's site"}, "method": {"name": "r²SCAN supercell at one k-point, searched from several starting structures in PBEsol, relaxed in VASP, given its energies by single points in our DFT code, corrected for its size, and set against HSE06's band edges", "program": "VASP 6.6.1 for the supercells' structures, with our DFT code for their energies, our DFT code for the band edges and the permittivity, and pydefect 0.10.1 for the correction", "known_error": "Twenty donors' levels were 0.15 eV from measured ones on average, but the seven deeper than 0.1 eV were 0.4 off and the worst 1.4; formation energies were 0.5 eV off for Schottky and Frenkel pairs, nearly all in halides, and a like calculation of neutral oxygen vacancies was 0.8 eV off. All those tests but the oxygen vacancies' had VASP's energies for the supercells, and not our DFT code's. The cells weren't relaxed again in our DFT code, which would usually change the energies only slightly. A capture's relaxation and emission peak are more sensitive to that."}, "notes": ["Charges from +1 to −1 were calculated, in a supercell of 96 atoms whose images lie 10.4 Å apart. There, at one mean-value k-point, away from Γ, VASP relaxed nine defect structures with PBEsol, and then, with r²SCAN, the best at each charge that the defect held. A relaxation stops, often at its first step in the second functional, once it is predicted to gain under 4 meV more in the first or 8 meV in the second, and that gain is counted. One that runs out of steps may have up to 50 meV left. The size correction (after Kumagai and Oba) uses a static permittivity of 9 to 22 by axis.", "Only the nearest neighbours are listed, so longer bonds may be left out. In such a compound of Bi and V, HSE06's gap may be too wide as well as too narrow, and the levels' depths err with it. The edges' error also passes into the formation energies of charged states, and of those with a shallow or localised carrier.", "The remaining notes are on the crystal's structure and ground state.", "With spin–orbit coupling a gap in r²SCAN is usually too narrow, so it needn't be nearer the real one than the gap without."], "caution": "The crystal's structure or ground state is in some doubt; see the notes after the results.", "values": {"host_band_gap_eV": 4.4, "stable_charges": [1, -1], "further_charges_may_be_stable": true, "transition_levels": [{"charges": "+1/-1", "above_valence_band_eV": 2.43, "below_conduction_band_eV": 1.97}], "formation_energy_with_fermi_level_at_valence_band_top_eV": {"+1": -1.03, "0": 1.43, "-1": 3.83}, "formation_energy_with_fermi_level_in_mid_gap_eV": 1.16, "growth_for_these_energies": {"favours_the_defect": "most", "chemical_potentials_from_elements_at_0_K_eV": {"Sn": -0.86, "Bi": 0.0}, "in_equilibrium_with": ["elemental Bi", "solid SnO₂ from the Materials Project", "solid V₅O₉", "solid Mg₃V₂O₈ from the Materials Project"]}, "capture_of_a_carrier": {"charge_before": -1, "captures": "hole", "zero_phonon_line_eV": 2.4, "relaxation_energy_eV": null, "mean_phonon_energy_meV": null, "huang_rhys_factor": null, "classical_barrier_to_nonradiative_capture_eV": null, "emission_peak_if_radiative_eV": null, "emission_width_at_300_K_eV": null}}, "structure": {"cell": {"a": 5.31, "b": 11.605, "c": 7.847, "beta": 113.03}, "sites": [["Bi", "4e", 0.0656, 0.0947, 0.1796], ["Mg", "4e", 0.4491, 0.079, 0.8236], ["V", "4e", 0.1897, 0.6492, 0.9732], ["O", "4e", 0.1493, 0.1729, 0.6311], ["O", "4e", 0.2373, 0.0261, 0.9837], ["O", "4e", 0.2569, 0.5731, 0.1741], ["O", "4e", 0.2958, 0.5699, 0.8261], ["O", "4e", 0.3261, 0.7145, 0.5155]], "relaxed_in": "r²SCAN", "starting_structure": "a calculated one from the Materials Project"}, "ground_state": {"method": "r²SCAN", "program": "our DFT code", "energy_above_hull_meV_per_atom": 0, "magnetic_order": "none"}, "notes_on_the_results": {"notes": ["Aligned by the mean electrostatic potential, HSE06's valence-band top lies 0.50 eV below r²SCAN's, and its conduction-band bottom 0.45 eV above r²SCAN's, whose gap is 3.44 eV with the supercell's settings. These values leave out spin–orbit coupling, which narrows the ground state's gap by 0.11 eV. Unless it is said below, a deep level stays put while those edges move, so its depth changes by that edge's shift.", "The formation energies and levels are from single points in our DFT code with r²SCAN, at the same k-point, on the structures that VASP relaxed: the perfect cell's and the defect's at charges of +1, 0 and −1. The elements' energies are our DFT code's too, as the chemical potentials are. The structures, the spins, the orbitals that decide which states count and the relaxation that follows a capture are VASP's. So are r²SCAN's own gap and band edges above, and the energy by which the perfect crystal traps a carrier, which therefore compares only roughly with the energies here.", "The level (+1/−1) takes more than one electron at once, but there the charge 0 lies 0.03 eV higher, so near that a negative U isn't shown.", "At a charge of −1, it has 5 O at 2.16 to 2.54 Å, where Bi had 5 O at 2.14 to 2.47 Å. At a charge of +1, it has 6 O at 2.03 to 2.45 Å, where Bi had 5 O at 2.14 to 2.47 Å, and one O atom has moved 0.8 Å towards the defect's site.", "At a charge of −1 the defect can capture a hole from the valence-band top, which frees 2.40 eV. The energy that the atoms then give to phonons is too sensitive to the small forces that were left on the initial structure, so it isn't given, and nor is what follows from it. Any error in HSE06's gap passes into these energies. This capture is at the level (0/−1), 2.40 eV above the valence-band top and 2.00 eV below the conduction-band bottom. That isn't among the levels above, since the state at a charge of 0 misses being stable by 0.03 eV where it comes nearest. In that state, with one unpaired electron and 45% of the atoms' spin on one Sn, it has 5 O at 2.05 to 2.28 Å, where Bi had 5 O at 2.14 to 2.47 Å. The hole is taken from its band's edge, though by this method it first traps itself in this crystal, by 0.47 eV, which would lower the zero-phonon line by as much.", "O₂ is taken as no richer than at 1000 K and 1 bar, and all else is at 0 K. With the Fermi level less than 1.03 eV above the valence-band top, or less than 0.57 eV below the conduction-band bottom, its energy is below zero, so it would form until it had pushed the Fermi level back.", "The remaining notes are on the crystal's structure and ground state.", "Learned potentials relaxed some other structures of this formula and put them higher, and DFT didn't calculate them, so one may still be lower.", "The ground state's band edges weren't searched for again with spin–orbit coupling, so its gap with that may be too wide.", "Without spin–orbit coupling, a wide gap in r²SCAN of an oxide of Bi is typically within about 10% of the measured edge of absorption."]}, "run_times": {"this_property": ["Our DFT code, r²SCAN single point (32 atoms, 24 k-points): 20 s on 4 vCPUs (AMD EPYC).", "Our DFT code, HSE06 single point with band energies (32 atoms, 12 k-points, bands at 5 k-points): 3.6 min on 16 vCPUs (AMD EPYC).", "Our DFT code, r²SCAN single point with band energies (32 atoms, 48 k-points, bands at 4 k-points): 12 s on 16 vCPUs (AMD EPYC).", "Our DFT code, r²SCAN DFPT Γ-point phonons, permittivity and Born charges with their ground state (32 atoms, 24 k-points, further k-points of its own for the field's response): 99 s on 16 vCPUs (AMD EPYC).", "pydefect, finite-size charge corrections, 9 runs: 2 s each on 4 vCPUs (Intel Xeon), summing to 18 s.", "Our DFT code, r²SCAN single point, 4 runs (96 atoms, 1 k-point): from 53 s (charged cell) to 1.8 min (spin-polarised) on 4 vCPUs (Intel Xeon), summing to 5.2 min.", "Its runs, timed or not, include those on the perfect crystal, and any on an element, but not those behind its hull of competing phases."]}}